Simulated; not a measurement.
{"what": "The passage of one Cu atom through graphene with a single C vacancy.", "series": ["Metals through graphene with a single C vacancy (the metal changes)", "Cu through graphene with a single C vacancy, under biaxial tension (the strain changes)", "Cu through openings in graphene (the opening changes)"], "method": "Plane-wave PAW DFT in our DFT code, with a smooth cutoff about 450 eV, Gaussian smearing of 0.05 eV, a dipole correction and a search for lower electronic states at each minimum and top. Structures, and every value that names no other method, are from r²SCAN+rVV10 on a shifted 2×2 k-mesh, at its own lattice constant. The values of HSE06+rVV10, rev-vdW-DF2, RPBE are single points at those structures, and not their own minima or saddles. HSE06's rVV10 has our DFT code's own fitted damping. RPBE has no dispersion. Each value under energies includes the change that r²SCAN+rVV10 gave on a shifted 4×4 k-mesh. The periodic cell is neutral, with one guest, and the sheet free-standing, with no substrate, metal film or field. Energies are static, with no zero-point or thermal terms, and with collinear spin and no spin–orbit coupling.", "search": "The learned potential PET-MAD-S 1.6 proposed the structures: it dropped the atom on up to ten spots of each face (or of one, where they're alike) and put it at 16 random places in the sheet, all within 2.3 Å of the defect's middle, and relaxed 10 ways through, of which 1 had its minima relaxed in DFT. The minima and tops given here were then relaxed in r²SCAN+rVV10, with every atom free and the cell fixed, the tops by a climbing elastic band. The atom was also dropped into the widest channel in r²SCAN+rVV10 itself. The path is the lowest over all those hops, which may be joined through copies by symmetry. Hops that looked far lower than the highest weren't climbed. No path was tried on which the atom stays behind in place of one of the sheet's, so a lower route may exist.", "lab_check": "The barriers are unchecked, as we found no measured one for a metal's passage through a known opening. Against related measurements, mostly on supported sheets or bulk crystals, r²SCAN+rVV10 missed two of our marks. Taking a top under the free atom's energy plus 0.3 eV as passable, it gave 4 of 5 reported outcomes (3 of them inferred with DFT's help), but not the only one that was blocked, Au at bilayer silica. For K on graphene it gave a binding 46% (0.46 eV) stronger, and a height just over 7% lower, than those on graphite, against marks of 25% and 7%. It met our marks on 6 bond lengths in graphene's holes (1.2% off on average; 4 are EXAFS fits of N-doped carbon powders) and on adatoms' sites and magnetism (5 of 6 right, but not Co's site).", "known_errors": "The search can miss a lower path or minimum. A second one, with other random starts and twice the effort, moved 5 of 58 random cases' barriers by over 0.1 eV: one down by 0.4 eV (53%), and four up by 8 to 14%. Another learned potential led DFT to a barrier over 0.1 eV lower in 2 of 27 (by 4 to 5%), and to such a deeper minimum in 1 of 28 (by 7% of its binding). Cells about twice as large moved 10 barriers by 0.05 eV on average (1.5% of their mean, but 45% of the smallest), and their binding energies by up to 7%, though the cases that depend most on the k-mesh weren't among them. In 4 cases VASP, on the same structures, differed by up to 0.02 eV in the barrier (at most 8%) and up to 0.13 eV in the binding energy (29% of that one).", "definitions": "A minimum counts if the guest has pulled none of the sheet's atoms from its place and lies within 3.1 Å of the defect's axis, or else only where no other was found. A landing is the lowest such one that an atom dropped from that side relaxed into, which can lie within the sheet, or at which the proposed paths stopped at over 0.5 Å from the middle on that side, if the way from there has the same top. A barrier is the path's top over that landing, so it leaves out the energy to get away again afterwards. The binding energy is the free atom's and the empty sheet's, less that of the deepest minimum that counts, which needn't lie on the path. A height is over the sheet's middle plane, as that lies about the atom. The solid metal is fcc Cu.", "empty_sheet": {"cell": "C71", "unstrained_lattice_constant_A": 2.455, "faces_are_alike": true, "widest_straight_channel_radius_to_the_nuclei_A": 1.4, "buckling_A": 0.01, "cell_moment_muB": {"r²SCAN+rVV10": 2.0, "HSE06+rVV10": 2.0, "rev-vdW-DF2": 1.87, "RPBE": 1.96}, "work_function_of_the_upper_face_eV": 4.51, "about": "This is the lowest form that was found from starts near the plain cut. One whose atoms have hopped to other sites could be lower.", "largest_move_as_the_opening_relaxed_A": 0.2}, "free_atom_moment_muB": {"r²SCAN+rVV10": 1.0, "HSE06+rVV10": 1.0, "rev-vdW-DF2": 1.0, "RPBE": 1.0}, "outcome": "In r²SCAN+rVV10 the opening holds the atom 3.4 eV more tightly than the perfect sheet does, so getting away costs more than passing.", "energies": {"barrier_from_above_eV": {"r²SCAN+rVV10": 1.02, "HSE06+rVV10": 1.07, "rev-vdW-DF2": 1.13, "RPBE": 1.19}, "binding_energy_eV": {"r²SCAN+rVV10": 4.06, "HSE06+rVV10": 3.4, "rev-vdW-DF2": 3.66, "RPBE": 3.01}, "top_over_the_free_atom_eV": {"r²SCAN+rVV10": -3.04, "HSE06+rVV10": -2.33, "rev-vdW-DF2": -2.53, "RPBE": -1.82}, "deepest_minimum_over_the_solid_metal_eV": {"r²SCAN+rVV10": 0.08}, "top_over_the_solid_metal_eV": {"r²SCAN+rVV10": 1.1}, "deepest_minimum_over_an_adatom_on_the_perfect_sheet_eV": {"r²SCAN+rVV10": -3.43, "HSE06+rVV10": -3.14, "rev-vdW-DF2": -3.28, "RPBE": -3.11}, "top_over_an_adatom_on_the_perfect_sheet_eV": {"r²SCAN+rVV10": -2.41, "HSE06+rVV10": -2.07, "rev-vdW-DF2": -2.15, "RPBE": -1.92}}, "agreement": {"barrier_from_above": "The 4 functionals span 0.17 eV (17% of r²SCAN+rVV10's value), and agree on the sign.", "binding_energy": "The 4 functionals span 1.05 eV (26% of r²SCAN+rVV10's value), and agree on the sign.", "top_over_the_free_atom": "The 4 functionals span 1.22 eV (40% of r²SCAN+rVV10's value), and agree on the sign."}, "rates": {"about": "log₁₀ of the passages a second of an atom at the upper landing, by Arrhenius's law with an assumed, and not calculated, attempt frequency of 10¹³ per second. It leaves out getting away on the far side, and the atom's leaving by easier ways.", "at_100_C": {"r²SCAN+rVV10": -0.8, "HSE06+rVV10": -1.5, "rev-vdW-DF2": -2.3, "RPBE": -3.1, "spread_in_decades": 2.3}, "at_400_C": {"r²SCAN+rVV10": 5.4, "HSE06+rVV10": 5.0, "rev-vdW-DF2": 4.5, "RPBE": 4.1, "spread_in_decades": 1.3}}, "landing_from_above": {"height_A": 1.17, "nearest_neighbours_A": {"C": [1.85, 1.85, 1.86]}, "guest_hirshfeld_moment_muB": 0.31, "guest_bader_charge_e": 0.61, "largest_move_of_a_sheet_atom_A": 0.68, "cell_moment_muB": {"r²SCAN+rVV10": 1.0, "HSE06+rVV10": 1.0, "rev-vdW-DF2": 1.0, "RPBE": 1.0}, "work_function_of_the_upper_face_eV": 4.1}, "top_of_the_path": {"height_A": 0.0, "nearest_neighbours_A": {"C": [1.72, 1.72, 1.78, 2.28, 2.28]}, "guest_hirshfeld_moment_muB": 0.06, "guest_bader_charge_e": 0.7, "largest_move_of_a_sheet_atom_A": 0.89, "cell_moment_muB": {"r²SCAN+rVV10": 1.0, "HSE06+rVV10": 1.0, "rev-vdW-DF2": 0.94, "RPBE": 0.98}, "work_function_of_the_upper_face_eV": 4.41, "energy_of_bending_the_sheet_alone_eV": 1.81}, "path": {"about": "From above to below, in r²SCAN+rVV10, without the finer mesh. Energies count from the landing from above, and the images' include the smearing's entropy.", "steps": [{"minimum_eV": 0.0, "height_A": 1.17, "nearest_neighbours_A": {"C": [1.85, 1.85, 1.86]}}, {"hop": "climbed", "top_eV": 1.03, "images_height_A": [1.17, 1.13, 0.0, -1.0, -1.16, -1.17], "images_eV": [0.0, 0.07, 1.03, 0.3, 0.01, -0.01], "images_cell_moment_muB": [1.0, 1.0, 1.0, 1.0, 1.0, 1.0]}, {"minimum_eV": 0.0, "height_A": -1.17, "nearest_neighbours_A": {"C": [1.85, 1.85, 1.86]}}], "crosses_this_far_from_the_axis_A": 0.3}, "structures": {"about": "Cartesian positions in Å, from r²SCAN+rVV10, of the guest and of 24 of the sheet's atoms about its way.", "cell": [[14.728, 0.0, 0.0], [-7.364, 12.755, 0.0], [0.0, 0.0, 14.0]], "empty": ["C 1.19 -0.51 0.00", "C -1.14 1.99 0.00", "C 0.15 1.29 0.00", "C -1.18 3.46 0.00", "C 1.15 -1.98 0.00", "C 2.40 -2.75 0.00", "C 2.46 0.05 0.00", "C 3.68 -0.68 0.00", "C 1.28 2.10 0.00", "C 2.53 1.46 0.00", "C 0.02 4.21 0.00", "C 1.25 3.53 0.00", "C 3.66 -2.09 0.00", "C 3.73 2.15 0.00", "C -3.73 -0.74 0.00", "C -3.72 -2.15 0.00", "C -2.50 -2.86 0.00", "C -2.50 -0.04 0.00", "C -1.37 -0.79 0.00", "C -3.65 2.10 0.00", "C -2.43 1.38 0.00", "C 0.00 -4.21 0.00", "C -1.28 -2.15 0.00", "C -0.02 -2.79 0.00"], "landing_from_above": ["Cu 0.08 -0.05 1.45", "C 1.28 -0.74 0.20", "C -1.21 2.15 0.32", "C 0.05 1.59 0.60", "C -1.22 3.56 0.10", "C 1.21 -2.13 0.14", "C 2.45 -2.84 0.04", "C 2.45 0.02 0.14", "C 3.68 -0.70 0.04", "C 1.26 2.19 0.26", "C 2.47 1.45 0.15", "C 0.00 4.27 0.03", "C 1.25 3.58 0.05", "C 3.67 -2.12 0.00", "C 3.69 2.14 0.00", "C -3.69 -0.72 0.11", "C -3.70 -2.14 0.04", "C -2.48 -2.87 0.06", "C -2.47 -0.02 0.32", "C -1.35 -0.84 0.60", "C -3.66 2.12 0.10", "C -2.44 1.41 0.28", "C -0.01 -4.26 0.00", "C -1.26 -2.18 0.27", "C -0.02 -2.86 0.15"], "top_of_the_path": ["Cu 0.24 0.14 0.00", "C 1.40 -0.86 -0.79", "C -1.27 2.23 0.61", "C -0.05 1.64 0.79", "C -1.26 3.62 0.42", "C 1.29 -2.22 -0.61", "C 2.51 -2.90 -0.42", "C 2.48 -0.03 -0.37", "C 3.71 -0.73 -0.27", "C 1.21 2.16 0.37", "C 2.41 1.39 0.00", "C -0.01 4.29 0.33", "C 1.22 3.58 0.27", "C 3.71 -2.15 -0.33", "C 3.65 2.11 0.00", "C -3.69 -0.70 0.12", "C -3.67 -2.12 0.00", "C -2.45 -2.84 -0.12", "C -2.46 0.01 0.21", "C -1.30 -0.75 0.00", "C -3.69 2.13 0.30", "C -2.47 1.44 0.42", "C 0.00 -4.26 -0.30", "C -1.22 -2.13 -0.21", "C 0.01 -2.86 -0.42"]}, "run_times": ["relaxation with r²SCAN+rVV10 in our DFT code (2 atoms): 4 s on 8 vCPUs (AMD EPYC).", "starting structures, relaxed by the learned potential PET-MAD-S 1.6 (71 atoms): 60 s on 4 vCPUs (AMD EPYC).", "r²SCAN+rVV10 relaxations in our DFT code, with searches for lower electronic states, 17 runs (71 to 72 atoms): 129 to 320 s each on 16 vCPUs (AMD EPYC).", "a search for resting places and paths, by the learned potential PET-MAD-S 1.6 (72 atoms): 591 s on 8 vCPUs (AMD EPYC).", "r²SCAN+rVV10 climbing elastic band in our DFT code, with a search for lower electronic states at its top, 2 runs (72 atoms): 794 to 823 s each on 16 vCPUs (AMD EPYC).", "single points in our DFT code, with searches for lower electronic states, by r²SCAN+rVV10, rev-vdW-DF2, RPBE, 4 runs (1 to 72 atoms): 31 to 369 s each on 16 vCPUs (AMD EPYC).", "HSE06+rVV10 single point in our DFT code, started from r²SCAN+rVV10's, with searches for lower electronic states, 3 runs (1 to 72 atoms): 22 to 60 s each on one H200.", "single points in our DFT code, with searches for lower electronic states, by r²SCAN+rVV10 (71 atoms): 113 s on 16 vCPUs (AMD EPYC).", "HSE06+rVV10 single point in our DFT code, started from r²SCAN+rVV10's, with searches for lower electronic states (71 atoms): 23 s on one H100.", "r²SCAN+rVV10 relaxation of the solid metal in our DFT code (1 atoms): 8 s on 8 vCPUs (AMD EPYC)."]}